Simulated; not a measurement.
{"formula": "Cu2CdSi0.75Ge0.25S4", "space_group": "Pmn2_1", "property": "random alloy", "of": {"alloy": "Cu2CdSi1-xGexS4", "x": 0.25}, "method": {"name": "r²SCAN on a special quasirandom cell of 128 atoms, at 0 K and without the entropy of mixing; the gap is HSE06's without spin–orbit coupling, self-consistent on one k-point, plus what a dense mesh adds in the end members, and with degenerate band edges averaged", "program": "The DFT code, and icet 4.0 for the arrangement", "known_error": "In our tests on 80 compounds of Cu or Ag, HSE06 missed the measured gap by 0.35 eV on average, and was usually too narrow."}, "notes": ["In our tests two codes' mixing energies differed by up to 1.3 meV per atom, which here would be 0.06 eV in the interaction parameter.", "The cell holds only 4 Ge atoms, so it is a rough stand-in for a random alloy, above all for the bowing.", "The distances are means over each shared site's 4 nearest atoms."], "structure": {"cell": {"a": 7.634, "b": 6.462, "c": 6.253}, "sites": [["Cu", "4b", 0.2488, 0.1745, 0], ["Cd", "2a", 0, 0.3458, 0.4974], [{"Si": 0.75, "Ge": 0.25}, "2a", 0, 0.6799, 0.9941], ["S", "2a", 0, 0.3552, 0.904], ["S", "2a", 0, 0.7077, 0.3401], ["S", "4b", 0.2254, 0.8414, 0.8648]], "relaxed_in": "r²SCAN", "starting_structure": "one between the relaxed Cu2CdSiS4 and Cu2CdGeS4, both begun in the structure of Cu2CdSiS4, which is a calculated one from the Materials Project"}, "values": {"band_gap_eV": 2.13, "band_gap_with_spin_orbit_eV": 2.12, "gap_type": "direct", "valence_top_at": "Γ", "conduction_bottom_at": "Γ", "bowing_at_this_x_eV": 0.2, "end_members_gaps_in_this_structure_eV": {"Cu2CdSiS4": 2.34, "Cu2CdGeS4": 1.68}, "mixing_energy_meV_per_atom": 0.6, "interaction_parameter_eV_per_shared_site": 0.026, "formation_energy_eV_per_atom": -0.611, "density_g_per_cm3": 4.38, "volume_Å3_per_atom": 19.28, "volume_above_vegards_law_percent": 0.0, "mean_nearest_neighbour_distances_Å": {"Si–S": 2.15, "Ge–S": 2.24}}, "ground_state": {"method": "r²SCAN", "program": "dft", "energy_above_hull_meV_per_atom": 1}, "notes_on_the_results": {"notes": ["The structure is the supercell's average, in Cu2CdSiS4's symmetry, and the atoms lie up to 0.09 Å from its sites. A learned potential took the relaxation's first steps, and DFT finished it.", "The formation energy is relative to fcc Cu, hcp Cd, diamond Si, diamond Ge and orthorhombic S₈."]}, "run_times": {"this_property": ["r²SCAN single point, 2 runs (16 atoms): 42 s (36 k-points, spin-polarised) and 49 s (120 k-points) on 4 vCPUs (Intel Xeon).", "r²SCAN relaxation (16 atoms, 36 k-points, 5 steps): 17 s on 4 vCPUs (AMD EPYC).", "r²SCAN single point with band energies (16 atoms, 36 k-points, bands at 72 k-points): 19 s on 16 vCPUs (Intel Xeon).", "r²SCAN single point with band energies (16 atoms, 36 k-points, bands at 4 k-points): 21 s on 4 vCPUs (Intel Xeon).", "The learned potential PET-MAD, first guess at the structure, which DFT may not use (16 atoms): 10 s on 4 vCPUs (Intel Xeon).", "r²SCAN single point, 5 runs (16 atoms): from 25 s (36 k-points, spin-polarised) to 37 s (64 k-points) on 4 vCPUs (AMD EPYC), summing to 2.7 min.", "r²SCAN relaxation, 2 runs (4 steps): 13 s (16 atoms, 72 k-points) and 2.6 min (128 atoms, 2×2×2 k-mesh) on 16 vCPUs (AMD EPYC).", "r²SCAN single point with band energies, 2 runs: 21 s (16 atoms, 72 k-points, bands at 95 k-points) and 36 s (128 atoms, 1 k-point, bands at 2 k-points) on 16 vCPUs (AMD EPYC).", "r²SCAN single point with band energies, 3 runs (16 atoms): from 11 s (8 k-points, bands at 2 k-points) to 22 s (72 k-points, bands at 4 k-points) on 4 vCPUs (AMD EPYC), summing to 47 s.", "The learned potential PET-MAD, relaxations of the shaken end members, with the choice of their supercell (128 atoms): 59 s on 4 vCPUs (Intel Xeon).", "HSE06 single point with band energies, 4 runs (16 atoms, bands at 2 k-points): from 26 s to 44 s (both of those: 54 k-points) on 16 vCPUs (AMD EPYC), summing to 2.2 min.", "icet and the learned potential PET-MAD, search for a special quasirandom structure, and its relaxation to start DFT from (128 atoms): 46 s on 4 vCPUs (AMD EPYC).", "r²SCAN+SOC single point with band energies, 2 runs (16 atoms, 8 k-points, bands at 2 k-points): 33 to 34 s each on 4 vCPUs (AMD EPYC).", "HSE06 single point with unfolded bands (128 atoms, 1 k-point, bands at 2 k-points): 37 min on 32 vCPUs (AMD EPYC).", "Together these used 22 vCPU-hours.", "Its runs, timed or not, include those on its pure end members."]}}